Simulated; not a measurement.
{"material": "amorphous SiO₂/largely crystalline HfO₂ with an oxide layer of 50% B and 50% Sc", "family": "dipole layers between amorphous silica and largely crystalline hafnia", "design": {"dopant": "B", "codopant": "Sc", "share": 50}, "added_cations_1e14_per_cm2": {"B": 3.63, "Sc": 3.63}, "method": "Learned potentials made this structure. NEP89 quenched the two films, and PET-MAD relaxed them, and then, with every mass set to 25 u, melted the middle of the stack at 5000 K, held it at 3200 K for 4.5 ps, cooled it to 1400 K in 9 ps and then to 100 K, and relaxed it. r²SCAN at 500 eV (PAW, Γ point, dipole correction) then relaxed it for up to 12 steps, towards 0.12 eV/Å. Atoms tagged 0 stayed where the potentials put them, and those tagged 2 moved as one body. The undoped stacks' and crystalline oxides' values were calculated beforehand in the DFT code, with the same PAW files. A threshold shift is the vacuum step of a blank, which is the same stack with a layer of HfO₂, less this stack's.", "check_against_measurements": "This method missed its check: for six elements, differences between mean shifts were 0.32 V off, where 0.25 was allowed and predicting no change gives 0.44. That supports a large change's direction, and not its size. The other quantities are unchecked. No measured shift was compared for B. Measured with Sc alone, in other stacks: −0.05 V for a whole film of its oxide, with fixed charge taken out (Adachi et al., ECS Transactions 11(4), 157, 2007).", "limits": "There is no silicon channel, gate metal or fixed charge, and the layer was put at the interface by hand. The potentials have no explicit long-range electrostatics. PET-MAD's energies favour large dipoles more than r²SCAN's do, so it probably exaggerates differences between layers. The slab's free faces can set its gap. The melt's height is fixed by an assumed volume for each oxide, which the added thickness mostly repeats.", "note": "This is one small glass. Its step scatters from glass to glass by 0.6 to 1.2 V, depending on the layer, so only the mean of many is a prediction. A state's shares are as the DFT code divides it among the atoms, and another division would give other shares.", "zero_of_the_shifts": "The blank only adds HfO₂ to HfO₂, which should shift nothing, yet its vacuum step lies 0.26 ± 0.05 V from that of the stack with no layer, for an unknown cause. So the zero of these shifts is unsure by about that much, and those from the blank were mostly more negative than the measured ones. This layer's mean shift is negative from the blank and positive from the stack with no layer, so the calculation doesn't show which way it moves a threshold.", "threshold_shift_of_all_cells_V": {"mean": -0.208, "standard_error": 0.075, "cells": 126, "mean_from_the_stack_with_no_layer": 0.061}, "r2SCAN": {"vacuum_step_hafnia_less_silica_eV": -1.868, "slab_gap_eV": 4.017, "highest_filled_state_shares": {"O": 0.95, "Si": 0.02, "Hf": 0.01, "Sc": 0.02, "B": 0.0}, "lowest_empty_state_shares": {"O": 0.4, "Si": 0.0, "Hf": 0.6, "Sc": 0.0, "B": 0.0}, "threshold_shift_V": 0.529, "largest_force_left_eV_per_angstrom": 0.082, "dopants": {"B": {"effective_coordination_number": 3.19, "oxygen_bond_angstrom": 1.395, "share_of_its_oxygens_on_Si": 0.38, "share_of_its_oxygens_on_Hf": 0.54}, "Sc": {"effective_coordination_number": 4.32, "oxygen_bond_angstrom": 2.048, "share_of_its_oxygens_on_Si": 0.38, "share_of_its_oxygens_on_Hf": 0.56}}, "Si_O_Si_bridges": 41, "oxygens_on_one_Si": 14, "O_O_bonds": 0}, "structure_from_the_learned_potentials": {"cell_angstrom": [10.5, 10.5, 29.0], "elements": "O Si O O O O Si O O O Si O O O Si O O Si O Si O Si O O O Si O Si Si O Si Si O O O O Si O O O O O Si O O O O O Si Si Si Si O O O O O O O O Si O O Si Si Si O O Si O Si O Hf O O O Hf Hf Hf O O O Hf Hf O O O Hf Hf O O Hf O O O O Hf O O Hf Hf Hf O O O O O O Hf O Hf O O O O O Hf O Hf Hf O Hf O Hf O O O O O O Hf O Hf O O O O O Hf Hf O O O O O Sc O B O B O Sc Sc O B O O O O O Sc B O O", "tags": "10101111011001011011101010001011110111000010000100101010010000010110110022222221112212211212111112211222112221112121212121212121221122121211121111111111111111111111", "positions_angstrom": [[2.932, 9.753, 14.111], [9.276, 6.598, 8.896], [2.015, 0.87, 12.219], [2.996, 5.014, 5.179], [6.861, 6.451, 11.976], [8.408, 10.052, 13.356], [9.629, 8.957, 13.153], [0.069, 9.556, 11.942], [1.563, 6.036, 6.91], [5.817, 10.321, 10.289], [0.545, 0.568, 11.666], [9.256, 2.443, 7.464], [2.486, 1.594, 8.904], [10.054, 1.539, 12.581], [8.118, 1.306, 7.353], [8.042, 0.88, 11.179], [4.436, 6.502, 12.561], [5.619, 5.34, 8.45], [4.491, 1.154, 12.88], [3.304, 0.04, 12.787], [9.104, 7.535, 12.691], [3.418, 9.474, 7.434], [5.332, 3.568, 13.438], [8.483, 7.932, 8.378], [7.491, 3.6, 15.764], [4.455, 5.193, 5.882], [5.246, 6.572, 5.52], [1.819, 4.564, 6.247], [3.973, 2.184, 16.78], [4.248, 5.209, 7.54], [8.526, 2.683, 14.981], [1.266, 2.376, 9.654], [1.024, 10.421, 16.621], [8.804, 6.284, 10.35], [0.328, 7.123, 8.843], [5.115, 7.83, 10.337], [8.462, 1.032, 12.709], [3.651, 3.285, 11.502], [0.644, 3.569, 8.751], [4.739, 2.2, 7.596], [10.146, 8.079, 6.469], [4.772, 8.794, 6.858], [4.551, 9.333, 10.299], [6.522, 4.073, 7.931], [7.016, 1.912, 6.319], [3.622, 9.763, 9.036], [6.17, 6.789, 7.978], [5.974, 2.355, 10.999], [5.922, 2.996, 6.84], [5.887, 7.631, 6.605], [6.744, 1.118, 10.259], [8.675, 8.676, 6.952], [3.333, 3.552, 17.505], [8.685, 10.321, 7.001], [0.362, 1.098, 10.142], [0.257, 4.085, 6.144], [2.465, 3.141, 6.768], [1.15, 3.992, 19.325], [2.119, 8.528, 7.287], [7.323, 1.287, 8.768], [10.026, 3.853, 7.597], [3.101, 0.407, 6.7], [5.366, 3.873, 5.58], [5.398, 6.515, 11.266], [0.922, 7.451, 7.349], [8.459, 6.266, 11.917], [0.479, 5.371, 16.79], [9.201, 5.213, 7.998], [4.916, 2.577, 12.214], [5.383, 5.354, 10.061], [3.167, 1.871, 7.448], [7.318, 8.254, 6.115], [9.719, 2.398, 22.291], [8.364, 9.402, 23.752], [3.113, 5.898, 23.761], [8.364, 5.898, 23.753], [9.732, 5.897, 22.284], [7.062, 4.145, 23.39], [9.731, 9.399, 22.282], [1.61, 0.966, 19.219], [9.367, 2.356, 20.207], [8.929, 1.271, 15.664], [1.817, 7.648, 23.391], [7.069, 7.648, 23.382], [1.356, 7.889, 19.606], [8.305, 0.662, 21.801], [5.914, 2.4, 23.819], [10.344, 2.749, 18.475], [8.041, 7.589, 19.705], [3.055, 4.14, 21.81], [6.769, 6.027, 20.199], [1.809, 0.65, 23.398], [9.525, 0.593, 18.216], [4.935, 2.618, 15.573], [9.612, 6.203, 19.989], [5.96, 4.712, 18.525], [6.315, 8.069, 16.929], [0.661, 2.398, 23.821], [5.584, 4.146, 22.006], [7.53, 3.854, 19.83], [3.087, 4.138, 19.539], [4.479, 5.898, 22.289], [0.336, 4.146, 22.008], [5.924, 5.903, 23.811], [7.648, 9.27, 16.251], [8.732, 3.987, 18.249], [3.068, 7.65, 21.807], [5.583, 0.652, 22.006], [4.467, 2.4, 22.298], [4.024, 2.487, 20.153], [3.538, 0.615, 19.488], [4.304, 5.76, 20.138], [5.925, 9.397, 23.812], [9.582, 9.369, 20.162], [5.594, 7.65, 21.995], [0.841, 2.332, 16.809], [7.062, 0.651, 23.39], [6.838, 2.054, 19.656], [4.479, 9.4, 22.29], [9.427, 9.958, 16.114], [3.105, 2.401, 23.779], [0.685, 9.691, 18.752], [8.306, 4.139, 21.802], [0.339, 6.518, 18.419], [0.672, 5.902, 23.815], [4.313, 9.395, 20.219], [3.113, 9.401, 23.763], [4.557, 1.179, 17.876], [0.335, 0.652, 22.007], [3.054, 0.662, 21.812], [3.374, 7.743, 19.493], [4.739, 8.555, 15.827], [1.811, 4.145, 23.397], [8.356, 2.4, 23.77], [2.708, 6.978, 15.553], [0.346, 7.649, 21.998], [2.841, 9.267, 18.154], [8.319, 7.65, 21.797], [8.106, 0.492, 19.684], [2.38, 5.233, 16.383], [7.918, 6.852, 17.838], [0.671, 9.396, 23.814], [5.256, 7.148, 18.565], [7.129, 9.314, 19.133], [2.803, 1.292, 16.041], [4.554, 6.734, 14.526], [3.682, 9.486, 11.635], [2.41, 3.573, 11.959], [10.297, 8.288, 17.555], [5.638, 5.923, 19.286], [7.784, 2.192, 13.563], [10.5, 3.703, 12.922], [2.821, 9.074, 15.904], [1.379, 3.259, 11.047], [4.786, 3.655, 14.686], [1.979, 4.067, 13.127], [4.061, 4.765, 15.084], [2.531, 6.041, 18.266], [9.898, 3.467, 14.701], [10.315, 8.97, 14.603], [7.28, 5.094, 16.899], [1.509, 1.221, 16.486], [9.095, 4.932, 12.473], [6.256, 6.44, 15.749]]}, "structure_after_r2SCAN": {"cell_angstrom": [10.5, 10.5, 29.0], "elements": "O Si O O O O Si O O O Si O O O Si O O Si O Si O Si O O O Si O Si Si O Si Si O O O O Si O O O O O Si O O O O O Si Si Si Si O O O O O O O O Si O O Si Si Si O O Si O Si O Hf O O O Hf Hf Hf O O O Hf Hf O O O Hf Hf O O Hf O O O O Hf O O Hf Hf Hf O O O O O O Hf O Hf O O O O O Hf O Hf Hf O Hf O Hf O O O O O O Hf O Hf O O O O O Hf Hf O O O O O Sc O B O B O Sc Sc O B O O O O O Sc B O O", "tags": "10101111011001011011101010001011110111000010000100101010010000010110110022222221112212211212111112211222112221112121212121212121221122121211121111111111111111111111", "positions_angstrom": [[3.116, 9.579, 14.11], [9.276, 6.598, 8.896], [1.976, 0.745, 12.337], [2.996, 5.014, 5.179], [6.91, 6.437, 12.002], [8.406, 9.745, 13.165], [9.714, 8.758, 13.044], [0.105, 9.406, 11.816], [1.563, 6.036, 6.91], [5.818, 10.267, 10.273], [0.555, 0.446, 11.66], [9.256, 2.443, 7.464], [2.486, 1.594, 8.904], [10.016, 1.341, 12.609], [8.118, 1.306, 7.353], [8.018, 0.826, 11.152], [4.497, 6.387, 12.577], [5.619, 5.34, 8.45], [4.496, 1.055, 12.827], [3.324, -0.072, 12.787], [9.299, 7.26, 12.711], [3.418, 9.474, 7.434], [5.47, 3.409, 13.408], [8.483, 7.932, 8.378], [7.392, 3.093, 15.928], [4.455, 5.193, 5.882], [5.246, 6.572, 5.52], [1.819, 4.564, 6.247], [4.158, 1.855, 16.75], [4.248, 5.209, 7.54], [8.451, 2.301, 15.042], [1.262, 2.368, 9.669], [1.216, 10.028, 16.618], [8.799, 6.243, 10.336], [0.328, 7.123, 8.843], [5.136, 7.792, 10.365], [8.435, 0.782, 12.683], [3.621, 3.248, 11.605], [0.644, 3.569, 8.751], [4.739, 2.2, 7.596], [10.146, 8.079, 6.469], [4.772, 8.794, 6.858], [4.55, 9.286, 10.282], [6.522, 4.073, 7.931], [7.016, 1.912, 6.319], [3.622, 9.763, 9.036], [6.17, 6.789, 7.978], [5.93, 2.311, 10.934], [5.922, 2.996, 6.84], [5.887, 7.631, 6.605], [6.727, 1.074, 10.236], [8.675, 8.676, 6.952], [3.515, 3.21, 17.475], [8.685, 10.321, 7.001], [0.396, 1.063, 10.164], [0.257, 4.085, 6.144], [2.465, 3.141, 6.768], [1.372, 3.678, 19.283], [2.119, 8.528, 7.287], [7.323, 1.287, 8.768], [10.026, 3.853, 7.597], [3.101, 0.407, 6.7], [5.366, 3.873, 5.58], [5.443, 6.471, 11.274], [0.922, 7.451, 7.349], [8.49, 6.111, 11.9], [0.716, 5.056, 16.749], [9.201, 5.213, 7.998], [4.919, 2.487, 12.187], [5.42, 5.326, 10.064], [3.167, 1.871, 7.448], [7.318, 8.254, 6.115], [9.93, 2.023, 22.271], [8.575, 9.026, 23.731], [3.325, 5.522, 23.741], [8.575, 5.522, 23.733], [9.943, 5.521, 22.264], [7.274, 3.77, 23.37], [9.943, 9.024, 22.262], [1.822, 0.627, 19.167], [9.615, 1.973, 20.18], [9.007, 0.912, 15.657], [2.028, 7.272, 23.371], [7.28, 7.273, 23.362], [1.578, 7.54, 19.598], [8.517, 0.286, 21.781], [6.125, 2.025, 23.799], [10.581, 2.397, 18.456], [8.266, 7.229, 19.684], [3.267, 3.765, 21.79], [6.988, 5.676, 20.201], [2.02, 0.274, 23.378], [9.735, 0.221, 18.19], [4.97, 2.294, 15.444], [9.829, 5.834, 19.982], [6.181, 4.371, 18.513], [6.554, 7.746, 16.941], [0.873, 2.023, 23.8], [5.796, 3.77, 21.986], [7.752, 3.514, 19.798], [3.319, 3.783, 19.502], [4.691, 5.523, 22.268], [0.547, 3.77, 21.988], [6.135, 5.528, 23.791], [7.915, 8.82, 16.15], [8.969, 3.632, 18.224], [3.279, 7.275, 21.787], [5.795, 0.277, 21.986], [4.678, 2.024, 22.278], [4.225, 2.124, 20.126], [3.756, 0.258, 19.434], [4.532, 5.39, 20.123], [6.136, 9.021, 23.792], [9.783, 9.01, 20.149], [5.806, 7.274, 21.974], [0.986, 1.944, 16.746], [7.274, 0.275, 23.37], [7.077, 1.708, 19.668], [4.69, 9.024, 22.27], [9.627, 9.646, 16.105], [3.316, 2.026, 23.759], [0.9, 9.317, 18.732], [8.518, 3.764, 21.782], [0.571, 6.145, 18.414], [0.884, 5.526, 23.795], [4.531, 9.044, 20.201], [3.324, 9.026, 23.742], [4.804, 0.875, 17.84], [0.547, 0.277, 21.987], [3.266, 0.286, 21.792], [3.597, 7.388, 19.488], [5.001, 8.293, 15.824], [2.022, 3.77, 23.377], [8.567, 2.025, 23.75], [2.94, 6.761, 15.57], [0.557, 7.273, 21.978], [3.066, 8.942, 18.156], [8.53, 7.275, 21.777], [8.332, 0.138, 19.66], [2.617, 4.993, 16.342], [8.136, 6.478, 17.842], [0.883, 9.02, 23.794], [5.484, 6.803, 18.572], [7.363, 8.957, 19.053], [2.993, 0.88, 16.115], [4.786, 6.518, 14.529], [3.632, 9.424, 11.581], [2.363, 3.482, 12.053], [10.499, 7.92, 17.563], [5.858, 5.577, 19.285], [7.703, 1.819, 13.639], [10.417, 3.516, 12.991], [3.097, 8.864, 15.898], [1.36, 3.206, 11.095], [4.934, 3.411, 14.66], [1.904, 3.889, 13.249], [4.279, 4.539, 15.112], [2.767, 5.718, 18.248], [9.713, 3.249, 14.737], [10.452, 8.872, 14.466], [7.478, 4.747, 16.867], [1.682, 0.835, 16.493], [9.012, 4.692, 12.374], [6.461, 6.12, 15.765]]}, "run_times": ["melt and quench of 2 cells with the learned potential PET-MAD, 64 runs (164 atoms): 2,344 to 6,112 s each on 4 vCPUs (AMD EPYC, Intel Xeon).", "r²SCAN relaxation, 128 runs (164 atoms): 100 to 1,274 s each on 16 vCPUs (AMD EPYC, Intel Xeon).", "HSE06 single point, 4 runs (164 atoms): 484 to 896 s each on 16 vCPUs (AMD EPYC, Intel Xeon)."]}